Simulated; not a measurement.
{"formula": "TaFeZn", "space_group": "R-3m", "property": "relaxed structure and formation energy", "method": {"name": "r²SCAN", "program": "dft", "known_error": "On magnetic metals in our tests, it missed measured formation enthalpies by 0.08 eV per atom and volumes by 2% on average. Its competing phases and elements may have used any of our builds. Put on one zero, their energies agreed within 0.13 meV per atom in nine of ten, but about one magnetic run in fifty ended in another state."}, "notes": ["A learned potential took the relaxation's first steps, and DFT finished it. No distortion of lower symmetry was looked for, except any that an order of spins or orbitals brings, so the crystal may be unstable against one.", "The values with spin–orbit coupling rest on a further run, with no atom moved and the spins started along c. All the others leave it out.", "The hull is built from a list of measured and predicted phases of these elements, in the same method. Most of those were relaxed by a learned potential and then loosely by DFT, which in a few left the potential's cell as it was.", "In our tests the cohesive energies of 22 transition metals missed by 0.4 eV per atom on average, and a compound carries its elements' errors in proportion.", "The states at the Fermi level are averaged over about 0.1 eV.", "A label such as Ta1 counts that element's sites, in the structure's order.", "The formation energy is relative to bcc Ta, ferromagnetic bcc Fe and hcp Zn.", "Our list of phases has no other structure of this formula, so none was compared.", "r²SCAN puts the magnetic metals Cr, Fe and Co too low in energy beside many of their compounds, so one that has been made can seem unstable, most of all where that element is among its competing phases. In our tests, the formation energies of CoSb, Co₂P, Zr₂Co, HfCo₂, FeGe, FeSi and Cr₃Si lay about 0.1 to 0.2 eV per atom above measured ones, but those of Pt's alloys with Cr or Fe (CrPt₃, FePt, FePt₃ and Fe₃Pt) lay about as far below.", "r²SCAN can give a metal moments that are too large, or that the real one lacks, and can choose the wrong order."], "values": {"formation_energy_eV_per_atom": -0.104, "energy_above_hull_meV_per_atom": 17, "cohesive_energy_eV_per_atom": 4.8, "band_gap_eV": 0.0, "states_at_fermi_level_per_eV_per_atom": 0.48, "unenhanced_sommerfeld_coefficient_mJ_per_K2_per_mol_of_atoms": 1.13, "density_g_per_cm3": 12.04, "volume_Å3_per_atom": 13.89, "magnetic_order": "antiferromagnetic", "kind_of_order_is_decided_in_this_method": true, "net_moment_μB_per_formula_unit": 0.0, "formation_energy_with_spin_orbit_eV_per_atom": -0.107, "band_gap_with_spin_orbit_eV": 0.0, "states_at_fermi_level_with_spin_orbit_per_eV_per_atom": 0.5, "dimensions_of_bonding": 3, "is_polar": false, "nearest_neighbours_Å": {"Fe–Fe": 2.37, "Zn–Zn": 2.44, "Fe–Zn": 2.47, "Ta–Fe": 2.8}, "neighbours": {"Ta1": "6 Fe at 2.84 Å, 6 Zn (3 at 2.87 and 3 at 2.96 Å) and 4 Ta at 2.98 Å", "Ta2": "9 Fe (3 at 2.84 and 6 at 2.87 Å), 3 Zn at 2.86 Å and 4 Ta at 2.98 Å", "Ta3": "3 Fe at 2.80 Å, 9 Zn (3 at 2.85 and 6 at 2.93 Å) and 4 Ta (3 at 2.98 and 1 at 3.27 Å)", "Fe": "4 Fe (2 at 2.37 and 2 at 2.50 Å), 2 Zn at 2.47 Å and 6 Ta (1 at 2.80, 3 at 2.84 and 2 at 2.87 Å) [icosahedron]", "Zn1": "6 Fe at 2.47 Å and 6 Ta at 2.86 Å [icosahedron]", "Zn2": "3 Fe at 2.47 Å, 3 Zn at 2.50 Å and 6 Ta (3 at 2.85 and 3 at 2.87 Å) [icosahedron]", "Zn3": "6 Zn (4 at 2.44 and 2 at 2.50 Å) and 6 Ta (4 at 2.93 and 2 at 2.96 Å) [icosahedron]"}, "lowest_mixture_of_other_formulas": [{"formula": "TaFe2", "space_group": "P6_3/mmc", "share_of_atoms": 0.5, "formation_energy_eV_per_atom": -0.083, "structure_is_from": "the Materials Project"}, {"formula": "TaZn2", "space_group": "P6_3/mmc", "share_of_atoms": 0.5, "formation_energy_eV_per_atom": -0.16, "structure_is_from": "the Materials Project"}], "energy_above_that_mixture_meV_per_atom": 17}, "structure": {"cell": {"a": 4.873, "c": 36.471}, "sites": [["Ta", "6c", 0, 0, 0.2382], ["Ta", "6c", 0, 0, 0.32], ["Ta", "6c", 0, 0, 0.4552], ["Fe", "18h", 0.1624, 0.8376, 0.6117], ["Zn", "3a", 0, 0, 0], ["Zn", "6c", 0, 0, 0.11], ["Zn", "9d", 0.5, 0, 0.5]], "relaxed_in": "r²SCAN", "before_relaxation": {"source": "a calculated one from the Alexandria database", "space_group": "R-3m", "cell": {"a": 4.892, "c": 36.489}, "sites": [["Ta", "6c", 0, 0, 0.2393], ["Ta", "6c", 0, 0, 0.3199], ["Ta", "6c", 0, 0, 0.4545], ["Fe", "18h", 0.1608, 0.8392, 0.612], ["Zn", "3a", 0, 0, 0], ["Zn", "6c", 0, 0, 0.1094], ["Zn", "9d", 0.5, 0, 0.5]]}}, "run_times": {"relaxation_and_ground_state": ["The learned potential PET-OMat, first guess at the structure, which DFT may not use (18 atoms): 12 s on 4 vCPUs (AMD EPYC).", "r²SCAN single point (18 atoms, 49 k-points, spin-polarised): 33 s on 4 vCPUs (AMD EPYC).", "r²SCAN single point, 3 runs (18 atoms, spin-polarised, light settings): from 22 s (200 k-points) to 46 s (169 k-points) on 16 vCPUs, summing to 91 s.", "r²SCAN relaxation, 3 runs (spin-polarised): from 26 s (36 atoms, 100 k-points, 5 steps) to 78 s (36 atoms, 80 k-points, 6 steps) on 16 vCPUs, summing to 2.3 min.", "r²SCAN single point (18 atoms, 242 k-points, light settings): 21 s on 4 vCPUs (AMD EPYC).", "r²SCAN single point, 21 runs (spin-polarised): from 8 s (18 atoms, 242 k-points, light settings) to 98 s (36 atoms, 128 k-points, light settings) on 16 vCPUs, summing to 16 min.", "r²SCAN single point with band energies (36 atoms, 200 k-points, bands at 63 k-points, spin-polarised): 68 s on 16 vCPUs (AMD EPYC).", "r²SCAN single point with density of states (36 atoms, 49 k-points, 392-point k-mesh for the density of states, spin-polarised): 67 s on 16 vCPUs (Intel Xeon).", "r²SCAN+SOC single point with density of states (36 atoms, 49 k-points, 392-point k-mesh for the density of states): 85 s on 16 vCPUs (AMD EPYC).", "Together these used 6.3 vCPU-hours."]}}